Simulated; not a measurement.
{"formula": "Cs5PS4Cl2", "space_group": "Amm2", "property": "spin–orbit splittings at the band edges", "method": {"name": "r²SCAN with spin–orbit coupling", "program": "dft", "known_error": "In our tests on 11 semiconductors with no atom heavier than tellurium, r²SCAN's split-off energies were typically 5% under the measured ones (in Carrier and Wei, arXiv:cond-mat/0403409), while its gaps are usually too narrow, and its spin splittings have had only one test against measurement (Sakano et al., arXiv:1205.3005)."}, "notes": ["The bands, and so the gap, were made self-consistent with spin–orbit coupling, with no atom moved.", "Coordinates of k are in the reciprocal axes of the conventional cell.", "The remaining notes are on the crystal's structure and ground state.", "The gap in r²SCAN+rVV10 is typically 20 to 30% too narrow, by our tests."], "structure": {"cell": {"a": 10.13, "b": 11.129, "c": 8.037}, "sites": [["Cs", "2a", 0, 0, 0], ["Cs", "8f", 0.2657, 0.1852, 0.4939], ["P", "2b", 0.5, 0, 0.9641], ["S", "4c", 0.3338, 0, 0.1117], ["S", "4e", 0.5, 0.1476, 0.8116], ["Cl", "4d", 0, 0.2447, 0.7444]], "relaxed_in": "r²SCAN+rVV10", "starting_structure": "a calculated one, made by putting other elements into a structure from the Materials Project or the Crystallography Open Database and relaxing it with the learned potential PET-OMat"}, "values": {"r²SCAN_gap_without_the_coupling_eV": 3.09, "r²SCAN_gap_with_the_coupling_eV": 3.09, "valence_top_at": "near k = (0, 0.54, 0.46)", "conduction_bottom_at": "near k = (0.03, 1, 0)", "valence_spin_splitting_meV": 2, "valence_spin_splitting_coefficient_α_eV_Å": "under 0.05", "conduction_spin_splitting_meV": 1, "conduction_spin_splitting_coefficient_α_eV_Å": "under 0.05"}, "ground_state": {"method": "r²SCAN+rVV10", "program": "dft", "energy_above_hull_meV_per_atom": 85, "magnetic_order": "none"}, "notes_on_the_results": {"notes": ["Without the coupling, the valence edge at the zone-boundary point k = (0, 0.5, 0.5) has three levels within 278 meV. With it, the second pair of levels there lies 117 meV lower than the first, and the third 281 meV lower. The closest fit to one threefold level has a split-off energy of 37 meV. That doesn't count as a value, since unrelated levels can fit so small an energy by chance.", "Without the coupling, the conduction edge isn't a threefold level that lies clear of the other bands, so it gets no split-off energy.", "Spins at the valence edge: the band's two branches lie 1.5 meV apart. The edge lies 0.040 Å⁻¹ from the zone-boundary point k = (0, 0.5, 0.5), where time reversal makes them meet, and under 1 meV higher than the band there. Near that point they have no splitting that is linear in k, or one with a coefficient under 0.05 eV Å. The fit gives about 0.022, which is too small to be resolved here.", "Spins at the conduction edge: the band's two branches lie within 1 meV of each other. Near the zone-boundary point k = (0, 1, 0) they have no splitting that is linear in k, or one with a coefficient under 0.05 eV Å. The fit gives about 0.016, which is too small to be resolved here."]}, "run_times": {"this_property": ["r²SCAN single point, 2 runs (12 atoms): 13 s (24 k-points) and 25 s (96 k-points) on 4 vCPUs (Intel Xeon).", "r²SCAN single point with band energies (12 atoms, 24 k-points, bands at 54 k-points): 9 s on 16 vCPUs (AMD EPYC).", "r²SCAN single point with band energies (12 atoms, 24 k-points, bands at 19 k-points): 44 s on 4 vCPUs (Intel Xeon).", "r²SCAN+SOC single point with band energies (12 atoms, 24 k-points, with a search for the band edges over many further k-points): 1.9 min on 16 vCPUs (Intel Xeon).", "Together these used 38 vCPU-minutes."]}}